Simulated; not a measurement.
{"formula": "Hf2Rh", "space_group": "I4/mmm", "property": "relaxed structure and formation energy", "method": {"name": "r²SCAN", "program": "dft", "known_error": "On alloys and other crystals with few anions or none in our tests, it missed measured formation enthalpies by 0.05 eV per atom and volumes by 1.5% on average. Its competing phases and elements may have used any of our builds. Put on one zero, their energies agreed within 0.13 meV per atom in nine of ten, but about one magnetic run in fifty ended in another state."}, "notes": ["A learned potential took the relaxation's first steps, and DFT finished it. No distortion of lower symmetry was looked for, except any that an order of spins or orbitals brings, so the crystal may be unstable against one.", "The values with spin–orbit coupling rest on a further run, with no atom moved. All the others leave it out.", "The hull is built from a list of measured and predicted phases of these elements, in the same method. Most of those were relaxed by a learned potential and then loosely by DFT, which in a few left the potential's cell as it was.", "In our tests the cohesive energies of 22 transition metals missed by 0.4 eV per atom on average, and a compound carries its elements' errors in proportion.", "The states at the Fermi level are averaged over about 0.1 eV.", "The formation energy is relative to hcp Hf and fcc Rh."], "values": {"formation_energy_eV_per_atom": -0.641, "energy_above_hull_meV_per_atom": 0, "cohesive_energy_eV_per_atom": 6.7, "band_gap_eV": 0.0, "states_at_fermi_level_per_eV_per_atom": 0.68, "unenhanced_sommerfeld_coefficient_mJ_per_K2_per_mol_of_atoms": 1.61, "density_g_per_cm3": 13.71, "volume_Å3_per_atom": 18.57, "magnetic_order": "none", "formation_energy_with_spin_orbit_eV_per_atom": -0.647, "band_gap_with_spin_orbit_eV": 0.0, "states_at_fermi_level_with_spin_orbit_per_eV_per_atom": 0.68, "dimensions_of_bonding": 3, "is_polar": false, "nearest_neighbours_Å": {"Hf–Rh": 2.82}, "neighbours": {"Hf": "4 Rh at 2.82 Å and 9 Hf (4 at 3.04, 4 at 3.25 and 1 at 3.29 Å)", "Rh": "8 Hf at 2.82 Å and 4 Rh at 3.25 Å"}, "lowest_mixture_of_other_formulas": [{"formula": "Hf5Rh3", "space_group": "P4/mmm", "share_of_atoms": 0.889, "formation_energy_eV_per_atom": -0.712, "structure_is_from": "Alexandria"}, {"formula": "Hf", "share_of_atoms": 0.111}], "energy_above_that_mixture_meV_per_atom": -8}, "measured": ["Measured on Hf2Rh (Ti2Ni type, Fd-3m): Sommerfeld coefficient 2.79 mJ/(K²·mol of atoms) (annealed 2 h at 1300 °C, low-temperature specific heat).", "Measured on Hf2Rh (Ti2Ni type, Fd-3m): band gap 0 eV (a metal, no gap).", "Measured on Hf2Rh (Fd-3m): formation enthalpy -201 kJ/mol (give or take 0.016)."], "structure": {"cell": {"a": 3.246, "c": 10.58}, "sites": [["Hf", "4e", 0, 0, 0.3445], ["Rh", "2a", 0, 0, 0]], "relaxed_in": "r²SCAN", "before_relaxation": {"source": "a calculated one from the Alexandria database", "space_group": "I4/mmm", "cell": {"a": 3.265, "c": 10.586}, "sites": [["Hf", "4e", 0, 0, 0.3444], ["Rh", "2a", 0, 0, 0]]}}, "notes_on_the_results": {"notes": ["Another structure of this formula, one from the Materials Project in space group Fd-3m, lies 2 meV per atom above the crystal, which counts as a tie, and its volume is about 4% larger.", "The relaxed crystal is itself among the listed phases, one built by analogy with a form of Ti₂Rh.", "No lower state came from starting with parallel or opposed spins."]}, "run_times": {"relaxation_and_ground_state": ["The learned potential PET-MAD, first guess at the structure, which DFT may not use (3 atoms): 10 s on 4 vCPUs (AMD EPYC).", "r²SCAN single point, 8 runs: from 6 s (3 atoms, 576 k-points, light settings) to 24 s (6 atoms, 288 k-points, spin-polarised, light settings) on 4 vCPUs (AMD EPYC), summing to 97 s.", "r²SCAN relaxation (3 atoms, 800 k-points, 5 steps): 10 s on 4 vCPUs (AMD EPYC).", "r²SCAN relaxation (3 atoms, 4,000 k-points, 5 steps): 11 s on 16 vCPUs (AMD EPYC).", "r²SCAN single point with band energies (3 atoms, 800 k-points, bands at 348 k-points): 15 s on 4 vCPUs (AMD EPYC).", "r²SCAN single point with density of states (3 atoms, 3,087 k-points): 16 s on 4 vCPUs (AMD EPYC).", "r²SCAN+SOC single point with density of states (3 atoms, 3,087 k-points): 17 s on 16 vCPUs (AMD EPYC).", "Together these used 17 vCPU-minutes."]}}